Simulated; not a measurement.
{"formula": "LaTiNbO6", "space_group": "Pna2_1", "property": "spontaneous polarisation and its reversal", "method": {"name": "r²SCAN, by the Berry phase along a path from a relaxed non-polar structure, at 0 K", "program": "The DFT code, with our own scripts for that structure, the path, the branch and the barrier", "known_error": "In our tests on 22 ferroelectric phases, the polarisation at 0 K was typically 28% from the one measured at finite temperature and usually too high, by half or more in all five with barriers under 5 meV per atom. At worst it was 6.6 times the measured one in SrBi₂Ta₂O₉ and 3.5 times in Sn₂P₂S₆, or 1.9 and 2.3 times other published values, which we took up only after seeing those misses. No measurement tests the barrier or the field."}, "notes": ["The polarisation by this route is the change from the reference, a non-polar structure halfway to the reversed crystal, on the one branch that the Berry phase follows over 7 points of a path from there to the crystal, which are interpolated and not relaxed. It is the charge that this route carries, and one that moves other atoms, or turns whole molecules, can give another size or the opposite sign.", "The reference was relaxed with its symmetry held, and is given with its own axes, origin and order of sites.", "The reference is the top of the path. Another route could be easier.", "The ideal field comes from the path's steepest slope of the energy against the polarisation, with the whole crystal turning over at once. Real crystals switch at far lower fields, by moving the walls between domains, if they don't break down first.", "Of five far references that were found, DFT was given only the one that a learned potential, PET-OMat, chose after relaxing each itself. No value here is the potential's.", "References were sought only in the crystal's primitive cell. An antipolar order that needs a larger cell wasn't tried, and could lie far lower, even below the crystal.", "The remaining notes are on the crystal's structure and ground state.", "In a wide-gap oxide of Ti, V, Nb, Ta, Mo or W, the gap in r²SCAN is typically 0 to 15% below the measured edge of absorption, by our tests."], "caution": "Some of these results are doubtful; see the notes after them.", "values": {"spontaneous_polarisation_μC_per_cm2": null, "switching_barrier_upper_bound_meV_per_atom": 50.2, "polar_well_depth_upper_bound_meV_per_atom": 50.2, "ideal_switching_field_upper_bound_MV_per_cm": 118, "polarisation_by_this_route_μC_per_cm2": 11.9, "its_components_along_the_axes_μC_per_cm2": {"c": 11.9}, "quanta_between_branches_μC_per_cm2": {"c": 26.7}, "shifts_along_the_polarisation_Å": {"La": 0.01, "Ti": 0.1, "Nb": 0.0, "O1": -0.26, "O2": 0.28, "O3": 0.0, "O4": -0.01, "O5": -0.41, "O6": 0.4}, "reference_band_gap_eV": 3.17, "reference_energy_above_the_crystal_meV_per_atom": 50.2, "reference_structure": {"space_group": "Pnma", "cell": {"a": 10.367, "b": 7.58, "c": 5.748}, "sites": [["La", "4a", 0, 0, 0], ["Ti", "4c", 0.1475, 0.25, 0.4495], ["Nb", "4c", 0.3492, 0.25, 0.9442], ["O", "4c", 0.0425, 0.25, 0.7158], ["O", "4c", 0.1888, 0.25, 0.0914], ["O", "4c", 0.3076, 0.25, 0.5885], ["O", "4c", 0.4581, 0.25, 0.2152], ["O", "8d", 0.1373, 0.0019, 0.3887]]}}, "structure": {"cell": {"a": 10.986, "b": 5.453, "c": 7.567}, "sites": [["La", "4a", 0.0407, 0.0421, 0], ["Ti", "4a", 0.141, 0.5328, 0.2619], ["Nb", "4a", 0.1476, 0.5346, 0.7484], ["O", "4a", 0.0267, 0.2734, 0.7136], ["O", "4a", 0.0275, 0.2716, 0.2847], ["O", "4a", 0.1244, 0.6482, 0.4966], ["O", "4a", 0.1442, 0.4599, -0.0014], ["O", "4a", 0.2091, 0.8662, 0.194], ["O", "4a", 0.212, 0.8715, 0.8015]], "relaxed_in": "r²SCAN", "starting_structure": "a calculated one from the Materials Project"}, "ground_state": {"method": "r²SCAN", "program": "dft", "energy_above_hull_meV_per_atom": 0, "magnetic_order": "none"}, "notes_on_the_results": {"notes": ["The polarisation is given as this route's and not as the crystal's, since the route carries so little charge for its barrier that a field is unlikely to drive it.", "The shifts of the crystal's sites run from the reference to the crystal, and are measured from the mean of the O atoms. The largest shift in any direction is 0.83 Å, of O.", "The path has a gap at every point that was calculated.", "Another reference, in space group Pnna, lies 73.0 meV per atom above the crystal. Its unrelaxed path's barrier is 73.0 meV per atom. It gives the same polarisation.", "Another reference, in space group P2/c, lies 135 meV per atom above the crystal. Its unrelaxed path's barrier is 135 meV per atom. It gives the same polarisation.", "The search went on to far references, which take a large shear, or a shift of over 1.2 Å for some atom or 0.56 Å as a root mean square. Their paths' values are printed only for comparison, since a real crystal may well not switch by so long a route.", "A far one, in space group P2_1/c, lies 211 meV per atom above the crystal. Its unrelaxed path's barrier is 345 meV per atom, and it carries 95.1 μC/cm²."]}, "run_times": {"this_property": ["r²SCAN relaxation, 6 runs (36 atoms): from 10 s (18 k-points, 2 steps) to 83 s (24 k-points, 12 steps) on 16 vCPUs, summing to 3.4 min.", "r²SCAN single point, 5 runs (36 atoms): from 15 s (90 k-points) to 45 s (105 k-points) on 16 vCPUs (Intel Xeon), summing to 2.6 min.", "r²SCAN single point with band energies, 10 runs (36 atoms): from 8 s (18 k-points, bands at 23 k-points) to 36 s (18 k-points, bands at 60 k-points) on 16 vCPUs, summing to 3.6 min.", "r²SCAN single point with band energies (36 atoms, 24 k-points, bands at 7 k-points): 19 s on 4 vCPUs (AMD EPYC).", "r²SCAN single point with Berry-phase polarisation, 31 runs (36 atoms, 60 k-points): 10 to 55 s each on 16 vCPUs, summing to 12 min.", "The learned potential PET-OMat, screening of polarisation-switching paths (36 atoms, 5 paths): 83 s on 4 vCPUs (AMD EPYC).", "Together these used 5.8 vCPU-hours."]}}